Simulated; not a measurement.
{"formula": "VTeO4", "space_group": "P2_1/c", "property": "lattice thermal conductivity", "of": {"temperature_K": 300}, "method": {"name": "the phonons' Boltzmann equation with three-phonon, four-phonon and isotope scattering but none by spins, and wave-like tunnelling between branches, on forces from r²SCAN+U+rVV10", "program": "The DFT code, phono3py 4.13 and FourPhonon 1.3, with our own scripts for the force constants", "known_error": "In our test of r²SCAN+rVV10 near 300 K on 14 crystals of layers or chains, and none of molecules, it was typically a factor of 1.4 from the measured value, and mostly too high. None of those was a metal or a magnet, or held hydrogen."}, "notes": ["The conductivity is a mean over directions, for the perfect lattice as it is at 0 K, whether or not that survives to this temperature.", "The force constants were fitted to the forces in 70 randomly displaced supercells, with Born charges found by perturbation theory with PBEsol+U, on the crystal as relaxed in that, with a U of 2.4 eV on V.", "Across weak bonds the value is the least sure: in three layered crystals, other random supercells moved it by 11 to 24%, and the ratio of the best direction to the worst by up to 37%.", "The forces are those of the ferromagnetic state that was calculated, at 0 K. Heat that the spins carry is left out, and so is their scattering of phonons. That scattering would lower the lattice's part, above all where the spins are disordered. In our test at 300 K, MnF₂, MnO and MnTe, and NiO and Fe₂O₃ with a U, came out at 0.7 to 1.4 times their measured conductivities, but Cr₂O₃ at 3.4 times.", "The strongest bonds set the cubic forces' share, which says little of a loosely held atom.", "The carriers' medians are weighted by the heat that each mode carries, and that of the free path needn't be the product of the other two. These medians follow whichever modes still carry the heat, so more scattering can raise them.", "The carriers' speed along a direction is only its part that way, and the figures that name no direction are of the mean.", "Branches are counted from the lowest at each wavevector.", "The phonons' mesh has 231 wavevectors, and a listed mode's share of the heat is that of all its equivalent wavevectors together. The modes nearest Γ also stand for the longer waves that the mesh misses, so their shares, and those of the lowest frequencies, depend on the mesh.", "Tunnelling between branches is in the conductivity, and is left out of the shares of the heat and of the medians.", "The heat capacity and the diffusivity too are the vibrations' alone.", "Wavevectors q are in the reciprocal axes of the conventional cell.", "The values leave out spin–orbit coupling.", "The remaining notes are on the crystal's structure and ground state.", "A real form can lie above another if it is made at high pressure or temperature. DFT can also misrank two forms, as r²SCAN puts rutile above anatase, and hcp Co above bcc.", "r²SCAN+U+rVV10 can choose the wrong magnetic order, or give one to a crystal that really has none.", "A U can give moments to a compound with one d electron that really has none, as it does the metal SrVO₃, and VO₂, whose ions really pair."], "caution": "The crystal's structure or ground state is in some doubt; see the notes after the results.", "structure": {"cell": {"a": 4.27, "b": 13.406, "c": 5.423, "beta": 91.14}, "sites": [["V", "4e", 0.1684, 0.1597, 0.1642], ["Te", "4e", 0.4538, 0.6096, 0.8558], ["O", "4e", 0.2118, 0.6638, 0.3266], ["O", "4e", 0.2465, 0.0797, 0.8762], ["O", "4e", 0.2939, 0.2223, 0.4835], ["O", "4e", 0.3169, 0.0466, 0.3704]], "relaxed_in": "r²SCAN+U+rVV10 (U = 1 eV on V)", "starting_structure": "a measured one from the Crystallography Open Database"}, "values": {"conductivity_W_per_m_K": 5.5, "conductivity_by_axis_W_per_m_K": {"a": 3.5, "b": 4.0, "c": 9.2}, "principal_conductivities_W_per_m_K": [3.4, 4.0, 9.2], "isotopically_pure_conductivity_W_per_m_K": 5.6, "conductivity_in_100_nm_grains_W_per_m_K": 3.8, "conductivity_by_axis_within_one_100_nm_grain_W_per_m_K": {"a": 2.7, "b": 2.7, "c": 6.1}, "frequency_below_which_heat_is_carried_in_100_nm_grains_cm-1": {"50%": 70, "90%": 316}, "percent_of_heat_by_the_lowest_three_branches_in_100_nm_grains": 46, "lattice_thermal_diffusivity_mm2_per_s": 2.3, "isochoric_heat_capacity_MJ_per_m3_K": 2.37, "heat_carriers": {"median_free_path_nm": 32, "median_speed_km_per_s": 2.4, "median_lifetime_ps": 12, "percent_of_heat_capacity_that_carries_half_the_heat": 1.2}, "heat_carriers_along_the_best_direction": {"median_speed_km_per_s": 2.5, "median_lifetime_ps": 13, "percent_of_heat_capacity_that_carries_half_the_heat": 0.62}, "heat_carriers_along_the_worst_direction": {"median_speed_km_per_s": 1.4, "median_lifetime_ps": 8.3, "percent_of_heat_capacity_that_carries_half_the_heat": 1.5}, "frequency_below_which_heat_is_carried_cm-1": {"50%": 58, "90%": 244}, "percent_of_heat_by_frequency_cm-1": {"0 to 50": 37, "50 to 100": 41, "100 to 150": 4, "150 to 200": 5, "200 to 250": 3, "250 to 300": 2, "300 to 350": 2, "350 to 400": 1, "over 400": 4}, "percent_of_heat_by_branch": {"1": 20, "2": 24, "3": 15, "4": 9, "5": 5, "6": 3, "7 to 72": 24}, "modes_that_carry_the_most_heat": [{"branch": 3, "at": "q = (0, 0, 1/7)", "equivalent_wavevectors": 2, "frequency_cm-1": 50, "speed_km_per_s": 5.2, "lifetime_ps": 36, "percent_of_heat": 4.5}, {"branch": 2, "at": "q = (0, 1/3, 0)", "equivalent_wavevectors": 2, "frequency_cm-1": 26, "speed_km_per_s": 3.1, "lifetime_ps": 84, "percent_of_heat": 3.8}, {"branch": 2, "at": "q = (0, 0, 1/7)", "equivalent_wavevectors": 2, "frequency_cm-1": 29, "speed_km_per_s": 3.0, "lifetime_ps": 69, "percent_of_heat": 2.9}, {"branch": 2, "at": "q = (0, 1/3, 1/7)", "equivalent_wavevectors": 4, "frequency_cm-1": 42, "speed_km_per_s": 3.0, "lifetime_ps": 32, "percent_of_heat": 2.2}, {"branch": 1, "at": "q = (0, 1/3, 0)", "equivalent_wavevectors": 2, "frequency_cm-1": 19, "speed_km_per_s": 2.3, "lifetime_ps": 88, "percent_of_heat": 2.2}, {"branch": 2, "at": "q = (1/11, 0, 0)", "equivalent_wavevectors": 2, "frequency_cm-1": 18, "speed_km_per_s": 3.7, "lifetime_ps": 41, "percent_of_heat": 2.0}, {"branch": 4, "at": "q = (0, 1/3, 1/7)", "equivalent_wavevectors": 4, "frequency_cm-1": 61, "speed_km_per_s": 3.8, "lifetime_ps": 17, "percent_of_heat": 1.8}, {"branch": 2, "at": "q = (1/11, 0, −1/7)", "equivalent_wavevectors": 2, "frequency_cm-1": 33, "speed_km_per_s": 3.0, "lifetime_ps": 50, "percent_of_heat": 1.6}], "heat_capacity_weighted_anharmonic_linewidth_percent_of_frequency": 1.4, "cubic_forces_at_classical_thermal_displacements_percent_of_harmonic": 15, "four_phonon_percent_of_heat_carrying_phonons_scattering": 6, "tunnelling_percent_of_conductivity": 6}, "ground_state": {"method": "r²SCAN+U+rVV10", "program": "dft", "energy_above_hull_meV_per_atom": 15, "magnetic_order": "ferromagnetic", "kind_of_order_is_decided_in_this_method": false}, "notes_on_the_results": {"notes": ["The direction of the lowest principal value lies 5° from the normal to b and c.", "The conductivity would be 8% higher without four-phonon scattering, and 1% lower in the relaxation-time approximation.", "Our own correction for the longest sound waves, which phono3py's mesh samples poorly, gives 15% of the conductivity.", "The grains' walls are taken to scatter every phonon. The conductivity in grains includes 0.32 W/(m K) of tunnelling, which was calculated again with the walls' scattering added to the modes' widths. The values by axis within one grain include tunnelling.", "Tunnelling isn't calculated again for the mean values without four-phonon scattering and with one isotope of each element, but is held at 0.31 W/(m K).", "By the fitted force constants, the lowest optical mode at Γ is 59 cm⁻¹, with 54% of its kinetic energy on Te, 24% on O and 22% on V; and the lowest mode of the waves that double the cell, at q = (0, 1/2, 0), is 29 cm⁻¹, moving the atoms mostly along a, with 50% of its kinetic energy on Te, 27% on O and 23% on V. Under 40 cm⁻¹ the fit can be off by tens of cm⁻¹, and can hide a weak instability. A mode can be low because its atoms are heavy, so these shares needn't show which atom is held most loosely.", "A separate calculation of its harmonic spectrum, by frozen waves, found no imaginary mode at its own wavevectors.", "The remaining notes are on the crystal's structure and ground state.", "The crystal lies 15 meV per atom above another structure of this formula, one from the Materials Project in space group P2_1/c too but with its atoms arranged differently.", "The magnetic order is undecided, since the lowest states are too close to rank with confidence.", "The gap depends on the order: in r²SCAN+U+rVV10 and on the same k-points, another state, with opposed spins and no net moment, has a gap that is 0.13 eV wider."]}, "run_times": {"this_property": ["Drawing of randomly displaced supercells: 3 s on 4 vCPUs (AMD EPYC).", "r²SCAN+U+rVV10 single point, 74 runs (spin-polarised): from 16 s (96 atoms, 2 k-points) to 1.8 min (120 atoms, 2×2×2 k-mesh) on 16 vCPUs (AMD EPYC), summing to 43 min.", "PBEsol+U single point, 4 runs (24 atoms, spin-polarised): from 15 s (18 k-points, light settings) to 26 s (36 k-points) on 4 vCPUs (AMD EPYC), summing to 78 s.", "PBEsol+U search for the lowest filling of the orbitals, 2 runs (24 atoms, spin-polarised, light settings): 14 s (10 k-points) and 46 s (12 k-points) on 4 vCPUs (AMD EPYC).", "PBEsol+U relaxation, 2 runs (24 atoms, spin-polarised): 18 s (120 k-points, 2 steps) and 32 s (36 k-points, 11 steps) on 16 vCPUs (AMD EPYC).", "PBEsol+U single point with band energies, 3 runs (24 atoms, 120 k-points, spin-polarised): from 17 s (bands at 20 k-points) to 26 s (bands at 81 k-points) on 16 vCPUs (AMD EPYC), summing to 67 s.", "PBEsol+U DFPT permittivity and Born charges with their ground state (24 atoms, 60 k-points, further k-points of its own for the field's response, spin-polarised): 80 s on 16 vCPUs (AMD EPYC).", "phono3py and FourPhonon, phonon Boltzmann transport with three-phonon scattering and randomly sampled four-phonon processes, after a fit of force constants to given forces (24 atoms, 231 three-phonon q-points): 8.4 min on 16 vCPUs (AMD EPYC).", "Together these used 15 vCPU-hours."]}}